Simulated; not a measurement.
{"formula": "Ta5Mo4Zn", "space_group": "P4/mmm", "property": "optical response and colour of a metal", "method": {"name": "r²SCAN", "program": "dft", "known_error": "In our tests on 21 metals, its reflectance near 633 nm missed the measured one by 4 percentage points in the median, but by 19 to 28 in copper, TiN and AuAl₂, and in an earlier test by 38 in VN."}, "notes": ["The spectrum is that of independent particles, without local fields or spin–orbit coupling. The free electrons' damping isn't calculated, but taken as 0.1 eV. The transitions between bands are smeared by 0.1 eV, and their lifetimes, which would smooth peaks and dips, are left out.", "A reflectance is a flat surface's at normal incidence, and the colour is that of its mirror reflection in daylight. They and ε are means over polarisations. The film is free-standing and has that mean ε, and the sunlight is AM1.5G. The sphere is far smaller than the wavelength, and a value for a range is a mean over photon energy.", "The lowest plasmon is taken as the first energy at which ε₁ rises through zero with an ε₂ under 2, or under 5 if that zero is sharp. The strongest peak of energy loss can lie far higher. Over 8 eV ε₁ often grazes zero, so the plasmon can be many eV wide, and another zero could have counted. Its energy hasn't been tested against measurement."], "values": {"unscreened_plasma_energy_of_free_electrons_eV": 5.11, "least_unscreened_plasma_energy_over_polarisations_eV": 3.35, "polarisation_of_plasmon_and_onset": "across c", "lowest_plasmon_eV": 15.84, "interband_onset_eV": null, "reflectance_percent": {"450 nm": 52, "550 nm": 56, "633 nm": 57, "650 nm": 57}, "permittivity_at_633_nm": {"ε1": 0.29, "ε2": 26}, "interband_ε2": {"0.5 eV": 100, "0.75 eV": 61, "1 eV": 41, "1.25 eV": 34, "1.5 eV": 28, "2 eV": 25, "3 eV": 20, "5 eV": 16}, "colour_CIELAB": {"L*": 79, "a*": 1, "b*": 4, "C*": 4}, "sunlight_absorbed_by_an_opaque_piece_percent": 38, "daylight_through_a_10_nm_film_percent": 19, "width_of_hyperbolic_range_eV": 0.0, "absorption_of_a_small_sphere_in_water_um2_per_um3": {"400 to 700 nm": 12, "700 to 1350 nm": 4.4}, "mean_interband_ε2_from_800_to_2500_nm": 49}, "structure": {"cell": {"a": 3.245, "c": 15.674}, "sites": [["Ta", "1a", 0, 0, 0], ["Ta", "2g", 0, 0, 0.2038], ["Ta", "2g", 0, 0, 0.4022], ["Mo", "2h", 0.5, 0.5, 0.1018], ["Mo", "2h", 0.5, 0.5, 0.3069], ["Zn", "1d", 0.5, 0.5, 0.5]], "relaxed_in": "r²SCAN", "starting_structure": "a calculated one from the Alexandria database"}, "ground_state": {"method": "r²SCAN", "program": "dft", "energy_above_hull_meV_per_atom": 33, "magnetic_order": "none"}, "notes_on_the_results": {"notes": ["The free electrons' plasma energy is 5.11 eV (5.8 across c and 3.3 along c). The plasmon is given for light polarised across c, where the crystal conducts best. That polarisation's ε₁ first rises through zero at 1.44 eV, but with an ε₂ of 26 that is too damped to count as a plasmon. The lowest zero that is sharp, or has little loss, is the plasmon at 15.84 eV.", "For light polarised across c, the ε₂ of the transitions between bands is already over 1 at 0.3 eV, the lowest energy that is looked at, so no onset is given. A clear window, in which it stays under 1 just above the plasmon, is looked for only where the plasmon lies under 5 eV.", "At 633 nm, depending on the polarisation, it reflects 58% across c and 56% along c, a contrast of 2 points.", "The absorption of a small sphere of it in water has no strong, clear peak between 0.5 and 5 eV, but rises to 34 μm² per μm³ by 5 eV. The sphere's plasmon needs ε₁ near −3.5 and a small ε₂.", "From 1.45 eV to 1.91 eV, ε₁ is negative for one polarisation and positive for another, and that is the widest of several such stretches. But to count as hyperbolic it has to be larger in size than ε₂ in both, and no such range is 0.05 eV wide. Within that stretch it comes nearest at 1.52 eV, where ε is 1.9 + 28i across c and −13 + 30i along c."]}, "run_times": {"this_property": ["r²SCAN single point with independent-particle optics (10 atoms, 507 k-points, 163 bands, k·p interpolation between the k-points): 2.2 min on 4 vCPUs (AMD EPYC)."]}}